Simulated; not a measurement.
{"formula": "Bi5Cu2O12", "space_group": "C2/m", "property": "magnetic ground state among collinear orders", "method": {"name": "r²SCAN", "program": "dft", "known_error": "On oxides and halides that come out as metals without a U in our tests, it told rightly whether a magnet has a net moment or is an antiferromagnet in 25 of 44, and gave moments to 32 of 38 that have no magnetic order. Its competing phases and elements may have used any of our builds. Put on one zero, their energies agreed within 0.13 meV per atom in nine of ten, but about one magnetic run in fifty ended in another state."}, "notes": ["The moments are spins alone, and a site's is that within a sphere whose radius is about 0.4 of its atom's shortest bond.", "A label such as Bi2 counts that element's sites, in the structure's order.", "The values with spin–orbit coupling rest on a further run, with no atom moved and the spins started along c. All the others leave it out.", "r²SCAN binds monovalent Cu in oxides too weakly against divalent Cu and the metal, by about 0.1 eV for each Cu atom in our test against measurement. So it makes Cu₂O unstable against CuO and Cu, though the real one is stable.", "Without a U, r²SCAN can turn an insulating oxide or halide with moments into a metal.", "r²SCAN can give a metal moments that are too large, or that the real one lacks, and can choose the wrong order."], "caution": "Some of these results are doubtful; see the notes after them.", "values": {"magnetic_order": "ferromagnetic", "kind_of_order_is_decided_in_this_method": true, "net_moment_μB_per_formula_unit": 5.0, "magnetisation_T": 0.23, "site_moments_μB": {"Bi2": 0.05, "Cu": 1.0, "O1": 0.28, "O2": 0.34, "O3": 0.13, "O4": 0.25}, "spin_polarisation_at_fermi_level_percent": -86, "whole_band_gap_of_the_insulating_spin_eV": 1.29, "with_spin_orbit": {"sizes_of_spin_moments_μB": {"Cu": 0.99, "O": {"from": 0.13, "to": 0.34}}, "net_spin_moment_μB_per_formula_unit": 4.99}, "without_it_on_the_same_k_points": {"sizes_of_spin_moments_μB": {"Cu": 1.0, "O": {"from": 0.13, "to": 0.34}}, "net_spin_moment_μB_per_formula_unit": 5.0}, "list_of_orders": [{"order": "parallel spins", "energy_meV_per_magnetic_atom": 0}, {"order": "spins opposed in none of the Cu–Cu pairs at 2.90 Å, none at 3.14 Å, none at 6.26 Å and half at 7.06 Å", "energy_meV_per_magnetic_atom": 10.2}, {"order": "spins opposed in none of the Cu–Cu pairs at 2.90 Å, none at 3.14 Å, all at 6.26 Å and none at 7.06 Å", "energy_meV_per_magnetic_atom": 14.6}, {"order": "spins opposed in none of the Cu–Cu pairs at 2.90 Å, none at 3.14 Å, none at 6.26 Å and all at 7.06 Å", "energy_meV_per_magnetic_atom": 17.6}, {"order": "spins opposed in all of the Cu–Cu pairs at 2.90 Å, none at 3.14 Å, half at 6.26 Å and all at 7.06 Å", "energy_meV_per_magnetic_atom": 29}]}, "structure": {"cell": {"a": 12.518, "b": 6.038, "c": 7.056, "beta": 107.5}, "sites": [["Bi", "2a", 0, 0, 0], ["Bi", "4i", 0.3139, 0, 0.6587], ["Bi", "4i", 0.3161, 0, 0.1503], ["Cu", "4h", 0, 0.2401, 0.5], ["O", "4i", 0.0011, 0, 0.6924], ["O", "4i", 0.5007, 0, 0.6856], ["O", "8j", 0.1314, 0.2384, 0.0696], ["O", "8j", 0.1645, 0.2676, 0.5869]], "relaxed_in": "r²SCAN", "starting_structure": "a calculated one from the Alexandria database"}, "ground_state": {"method": "r²SCAN", "program": "dft", "energy_above_hull_meV_per_atom": 84}, "notes_on_the_results": {"notes": ["By their coarse meshes of k-points, the list's energies can be several meV off.", "The polarisation is averaged over about 0.1 eV, and is negative since it favours the minority spin.", "This is the lowest state found from 14 collinear starts. The list's distances and energies, per Cu, are from rougher runs with fewer k-points, on the structure relaxed from parallel spins. With the two compared states relaxed and with the full k-points, the best other state of short period (spins opposed in none of the pairs at 2.90 Å, none at 3.14 Å, all at 6.26 Å and none at 7.06 Å) lies 11.4 meV per Cu higher. An order that turns over less often, as with two layers up and two down, or unevenly, as with one spin in four, lies closer to parallel spins, at +8.1 meV per Cu with the full k-points, but isn't counted as the best other state. The list leaves out further states, from +24 up.", "It is a half-metal, with its gap in the majority spin. The polarisation's average reaches an edge of that gap, so the polarisation isn't a half-metal's 100% in the other spin, and the crystal may only be near one."]}}